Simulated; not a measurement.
{"title": "A matched pair for the selective deposition of ZrO₂: Zr(NMe₂)₄, with AcOH as the inhibitor, on W(110) and on SiO₂", "precursor": "Zr(NMe₂)₄ [tetrakis(dimethylamido)zirconium]", "inhibitor": "AcOH [acetic acid]", "co-reactant": "H₂O [water]", "series": ["Selective deposition: each precursor, after AcOH [acetic acid], on two surfaces. The first is bare W(110), and the second is amorphous SiO₂ with 4.1 OH per nm²", "Selective deposition: Zr(NMe₂)₄ [tetrakis(dimethylamido)zirconium], after each inhibitor, on two surfaces. The first is bare W(110), and the second is amorphous SiO₂ with 4.1 OH per nm²"], "method": "Plane-wave PAW DFT, on periodic slabs. Learned potentials quenched any glass and proposed the poses and paths, and r²SCAN+rVV10 refined the lowest, so it gives the structures, bond lengths and charges. The other functionals' energies are single points on those structures, with hybrids only where the slab has a gap. A lower pose or path may exist, and only a few sorts of first reaction were searched. On a layer those were up to three sorts at what is left of the surface, and one attack on the inhibitor.", "known_errors": "Such calculations failed our test of whether they predict a measured selectivity. A kinetic rule, which we fixed beforehand, turned their energies into a call of growth on one surface, on the other, or with no selectivity. It was right for 22 of 50 published cases (44%), where always saying “no selectivity” is right for 25. Of the 25 selective cases it got 6 and had 3 backwards, and it called 9 of the other 25 selective. Where all the functionals agreed it was right for 19 of 38. On 24 further cases it got 11, as does that same guess. This tests the slabs, the energies and that rule together, and says nothing of any one energy's accuracy. The simpler comparisons of rates that are given here weren't tested themselves, and neither they nor the methods' agreement should be read as a forecast of whether or where a film grows. Each surface is one small, ideal patch, which is taken to stay as it is. A rate is that of the most reactive site that was found, however scarce, so a face with few such sites can seem as reactive as one with many. Steps, grain boundaries, dirt, later reactions, the precursor's decomposition in the gas and the growth of nuclei are left out, so a ratio of first steps' rates isn't a film's selectivity. This method's transition states missed our check against measurements: r²SCAN+rVV10 put 18 of 19, mostly of small molecules on silicon and metals, lower against the gas than experiments do, and was off by 0.38 eV on average (76% of their mean size, or 3.7 decades in a rate at 250 °C), and rev-vdW-DF2 by 0.30 eV (59%). A second check judged r²SCAN+rVV10's mean errors by pass marks that we fixed beforehand. Its measurements are mostly of small molecules, and its desorptions mostly of weakly bound ones, near 200 K. The 55 free-energy barriers to desorption from metals were 22% off, mostly too high, which passes, but is no better than guessing one value for all (rev-vdW-DF2 was 30% off, mostly too low, and misses). Without Au and Ag r²SCAN+rVV10's error is 32%, which would miss. The 31 on bare oxides and graphite were 18% off, which passes (rev-vdW-DF2 was 29% off, and misses). The 20 prefactors of desorption were 1.5 decades off, mostly too high, which only just passes, but is no better than guessing one value for all. The 16 free-energy barriers to a first reaction on metals were 26% off, mostly too low, which misses (rev-vdW-DF2 was 26% off, mostly too low, and misses). The 14 free-energy barriers to a layer's decomposition on metals were 51% off, mostly too high, which misses, and is no better than guessing one value for all (rev-vdW-DF2 was 50% off, and misses). The worst was four times too high, in a perfect layer that left its fragments no free site, and 3 more layers gave no value. The 10 chances that a precursor reacts at a collision were 4.2 decades off, too high in 8, which misses, and is no better than guessing one value for all (rev-vdW-DF2 was 4.0 decades off, too high in 8, and misses). About half of those references are our estimates from the dose that saturates a face, whereas the calculation is for its best site. The 12 chances that H₂ or CH₄ reacts at a collision with a metal were 1.6 decades off, too high in 12, which passes (rev-vdW-DF2 was 1.0 decades off, too high in 10, and passes). The 43 full layers' densities were 27% off, which misses. On metals the outcome was right for 42 of 43 molecules that react on heating, and 18 of 27 that leave whole, which misses. Another 5 of its slowest cases hadn't ended. No rate was checked for a precursor of Mo, Ru or Hf, on a native oxide, or for any precursor on a layer. The SiO₂ slab isn't in its lowest form. The values here count from the slab as it was prepared, unless they say otherwise.", "definitions": "Energies are electronic ones, in eV, with no zero-point term. A binding energy, a top and a reaction energy count from the surface and the molecule apart, and are negative where they lie lower. A reaction's top is its highest saddle, or what stands in for one, and its products may lie higher still. Its barrier is that top above the whole molecule's bound state, as it's given. No barrier was searched between that state and the gas or a path's start, so the desorption barrier is taken as the binding's size. A reaction's values are those of the site where its path was followed, and its product may lie lower at another. A table of the fastest reaction's rates takes each method's own fastest at each temperature. But on a layer each reaction's way in from the gas was followed too, and gives the top where it's the harder step. A layer's loss counts from the intact layer, with any co-reactant apart. It's that of one of the better-held molecules, so a weaker one may go sooner, and the last ones later. A method that has no value for it is given r²SCAN+rVV10's in the fates. Those and the uptakes are a freshly dosed layer's, before any co-reactant. A star marks what is bound to the surface, and ·H a molecule or ligand that has taken up a hydrogen.", "rates": {"about": "Rates are by transition-state theory, from each named method's energies on r²SCAN+rVV10's structures, with a value for each temperature. The spread is the range of the methods' logarithms. rev-vdW-DF2 and optB88-vdW are close kin, so their agreement shows little. Gases are ideal, with their translation, rigid rotation, symmetry number and spin. Calculated vibrations are r²SCAN+rVV10's harmonic ones, of the whole molecule and of the surface's light atoms that it engages. A small imaginary one counts as real, and any under 50 cm⁻¹ is raised to that. Estimated vibrations come from a rule of ours, which turns a gas's rigid motions into soft vibrations and is fitted to calculated ones, so their prefactors are only typical ones. On 919 calculated states, most of them outside that fit, it misses the free energy's thermal part by 12% on average (about 13-fold in a rate at 280 °C), and by far more with bulky ligands, so it's shifted to match a like calculated state where there is one. For a bulky precursor that is bonded or reacting on an insulator's layer, that shift instead comes from fits of ours to how tightly its structure is held, made on about 4,000 calculated states. With each face left out in turn, they miss those states' thermal part by 5% on average (about threefold in a rate at 250 °C). They're less sure in the most crowded states, and at a top that is no saddle. On a conductor's layer the same fits are used, and are less sure, since they were made on insulators. They're corrected there by half of their mean miss on the clean face, for that precursor or else for others. Every site is taken to cover 0.2 nm², to match the calculated one, to ignore its neighbours and to trap each molecule that strikes it while it's empty. Desorption follows from that by detailed balance. “At once” marks a constant over kT/h, about 10¹³ s⁻¹, where this theory fails and no spread is given. A reaction's rate is how fast an unreacted site is converted for good, if that were its only reaction. A product can fall back until its by-product leaves, or until a further step uses it up, which is assumed to take a second. Only the time that a site spends unreacted is counted, so a rate can exceed that step's. A reaction with no barrier, whose product lies below the bound molecule, is taken straight from the gas, with no wait as that molecule, so its rate is an upper limit. A layer's group that leaves as a molecule counts as lost only once it's in the gas. An H atom that splits off an arriving molecule on a metal is assumed not to return. The rate includes the wait for a molecule, so it can't exceed the collisions, and methods that all reach that limit may still differ on the barrier. Tunnelling, other conformers and a weakly bound molecule's free gliding are left out, so the spread isn't the whole error. These are single steps on an ideal face, and not rates of growth.", "celsius": [150, 250, 350], "pressures_Pa": {"precursor": 10, "inhibitor": 100, "co-reactant": 100}}, "surfaces": {"W(110)": {"is": "bare W(110)", "work_function_eV": {"r²SCAN+rVV10": 4.99}}, "SiO₂": {"is": "amorphous SiO₂ with 4.1 OH per nm²", "note": "This is one patch of 1.5 nm² of one glass, whose sites differ from each other and from other patches'. It has strained small rings, and hollows about 5 Å deep.", "slab's_band_edges_from_the_vacuum_eV": {"r²SCAN+rVV10": {"highest_filled": -8.15, "lowest_empty": -1.93}, "HSE06-D3(BJ)": {"highest_filled": -9.09, "lowest_empty": -1.75}}}}, "precursor_on_the_clean_surfaces": {"W(110)": {"whole_molecule": {"held_by": "3 bonds between its Zr and the face's W and 3 bonds between its N and the face's W", "shortest_distances_Å": {"its Zr to the face's W": 2.99, "its N to the face's W": 2.27}, "its_most_stretched_bond": "Zr–N, by 8%", "bader_charge_of_the_bound_molecule_e": -0.42, "binding_energy_eV": {"r²SCAN+rVV10": -4.17, "rev-vdW-DF2": -3.57, "optB88-vdW": -3.51, "spread": "0.66 eV (16%)"}, "vibrations": "calculated", "desorption": {"log10_prefactor_per_second_at_250_C": 24.2, "log10_rate_constant_per_second": {"r²SCAN+rVV10": [-25.2, -15.7, -9.4], "rev-vdW-DF2": [-18.1, -10.0, -4.5], "optB88-vdW": [-17.4, -9.4, -4.1], "spread": [7.8, 6.3, 5.3]}}}, "fastest_reaction_by_r²SCAN+rVV10_at_250_C": {"equation": "Zr(NMe₂)₄ → C₈H₂₃N₄Zr* + H*, by C–H scission", "doubts": ["Some of these results are doubtful; see the notes after them."], "sort": "scission of one of its C–H bonds", "lengths_at_its_top_Å": {"C–H, parting": 1.48}, "bader_charge_of_the_gas's_atoms_at_its_end_e": -1.43, "reaction_energy_eV": {"r²SCAN+rVV10": -5.18, "rev-vdW-DF2": -4.41, "optB88-vdW": -4.19, "spread": "0.99 eV (19%)"}, "vibrations": "calculated", "log10_prefactor_per_second_at_250_C": 13.2, "notes_on_the_results": {"doubts": ["Its reaction energy is that of a lower form of the product, to which no way was calculated."]}}, "other_reactions": [{"equation": "Zr(NMe₂)₄ → Zr(NMe₂)₃* + NMe₂*", "doubts": ["Some of these results are doubtful; see the notes after them."], "r²SCAN+rVV10": {"reaction_energy_eV": -4.42}, "notes_on_the_results": {"doubts": ["At 250 °C its product mostly falls back.", "One of its bonds parts where no saddle was located, so its saddle is that of another stage.", "On its path the molecule comes near its periodic image, so the values include that contact."]}}]}}, "inhibitor_on_the_clean_surfaces": {"W(110)": {"doubts": ["Some of these results are doubtful; see the notes after them."], "whole_molecule": {"held_by": "1 bond between its C and the face's W and 3 bonds between its O and the face's W", "shortest_distances_Å": {"its C to the face's W": 2.2, "its O to the face's W": 2.11}, "its_most_stretched_bond": "C–O, by 21%", "bader_charge_of_the_bound_molecule_e": -1.06, "binding_energy_eV": {"r²SCAN+rVV10": -2.12, "rev-vdW-DF2": -1.82, "optB88-vdW": -1.83, "spread": "0.30 eV (14%)"}, "vibrations": "calculated", "desorption": {"log10_prefactor_per_second_at_250_C": 18.9, "log10_rate_constant_per_second": {"r²SCAN+rVV10": [-5.9, -1.2, 2.0], "rev-vdW-DF2": [-2.4, 1.7, 4.5], "optB88-vdW": [-2.5, 1.6, 4.4], "spread": [3.5, 2.9, 2.5]}}}, "fastest_reaction_by_r²SCAN+rVV10_at_250_C": {"equation": "AcOH → OAc* + H*, by O–H scission", "sort": "scission of its O–H bond", "lengths_at_its_top_Å": {"O–H, parting": 1.28}, "bader_charge_of_the_gas's_atoms_at_its_end_e": -1.18, "reaction_energy_eV": {"r²SCAN+rVV10": -3.07, "rev-vdW-DF2": -2.72, "optB88-vdW": -2.76, "spread": "0.35 eV (11%)"}, "vibrations": "calculated and estimated", "log10_prefactor_per_second_at_250_C": 15.1}, "other_reactions": [{"equation": "AcOH → C₂H₃O₂* + H*, by C–H scission", "doubts": ["Some of these results are doubtful; see the notes after them."], "r²SCAN+rVV10": {"reaction_energy_eV": -2.24}, "notes_on_the_results": {"doubts": ["Its reaction energy is that of a lower form of the product, to which no way was calculated."]}}], "notes_on_the_results": {"doubts": ["The bound molecule has a bond far longer than in the gas (C–O, by 21%), so it's only loosely called whole."]}}, "SiO₂": {"cell": "1.45 nm², 101 atoms before the gas, 1×1 k-points and 540 eV", "whole_molecule": {"held_by": "2 hydrogen bonds between its O and the face's H and 1 hydrogen bond between its H and the face's O", "shortest_distances_Å": {"its O to the face's H": 1.74, "its H to the face's O": 1.82}, "bader_charge_of_the_bound_molecule_e": 0.03, "binding_energy_eV": {"r²SCAN+rVV10": -1.1, "rev-vdW-DF2": -1.05, "optB88-vdW": -1.18, "HSE06-D3(BJ)": -1.12, "ωB97M-V": -1.06, "spread": "0.13 eV (12%)"}, "vibrations": "calculated", "desorption": {"log10_prefactor_per_second_at_250_C": 17.8, "log10_rate_constant_per_second": {"r²SCAN+rVV10": [5.9, 8.2, 9.7], "rev-vdW-DF2": [6.5, 8.7, 10.1], "optB88-vdW": [4.9, 7.4, 9.0], "HSE06-D3(BJ)": [5.7, 8.0, 9.6], "ωB97M-V": [6.4, 8.6, 10.0], "spread": [1.6, 1.3, 1.1]}}}, "fastest_reaction_by_r²SCAN+rVV10_at_250_C": {"equation": "OH* + AcOH → OAc* + H₂O", "sort": "condensation of its O–H with the face's O–H group", "lengths_at_its_top_Å": {"O–H, parting": 1.17, "Si–O, parting": 1.78, "H–O, forming": 1.22, "Si–O, forming": 1.84}, "reaction_energy_with_the_by_product_in_the_gas_eV": {"r²SCAN+rVV10": 0.02, "rev-vdW-DF2": 0.08, "optB88-vdW": -0.01, "HSE06-D3(BJ)": 0.03, "ωB97M-V": -0.02, "spread": "0.10 eV"}, "the_same_with_the_product_settled_to_a_lower_form_which_the_rates_do_not_use_eV": {"r²SCAN+rVV10": -0.14, "rev-vdW-DF2": -0.14, "optB88-vdW": -0.2, "HSE06-D3(BJ)": -0.17, "ωB97M-V": -0.16, "spread": "0.06 eV (43%)"}, "desorption_barrier_of_the_by_product_eV": {"r²SCAN+rVV10": 0.55, "rev-vdW-DF2": 0.53, "optB88-vdW": 0.59, "HSE06-D3(BJ)": 0.54, "ωB97M-V": 0.48, "spread": "0.11 eV (20%)"}, "vibrations": "calculated", "log10_prefactor_per_second_at_250_C": 12.2}, "other_reactions": [{"equation": "AcOH → OAc* + H*, by O–H scission, opening one of the face's Si–O bonds", "doubts": ["Its top is the highest structure on the lowest way through all that DFT's search calculated, and may be no true saddle.", "Some of these results are doubtful; see the notes after them."], "r²SCAN+rVV10": {"reaction_energy_eV": -0.92}, "notes_on_the_results": {"doubts": ["At 250 °C its product mostly falls back.", "Its top has no imaginary vibration among the atoms that were moved, so it's very flat, or needs more of the face to move."]}}]}}, "inhibitor_layers": {"W(110)": {"molecules_in_the_cell": 11, "molecules_per_nm2": 7.4, "height_Å": 4.7, "bonds_to_the_face": {"O–W": {"for_each_molecule": 1.9, "mean_Å": 2.08}}, "share_of_the_face_hidden_from_above": 0.98, "widest_opening_from_above_Å": 0.5, "widest_opening_with_one_missing_Å": 0.9, "energy_of_adding_the_first_eV": {"r²SCAN+rVV10": -2.27, "rev-vdW-DF2": -2.1, "optB88-vdW": -2.2, "spread": "0.17 eV (7%)"}, "loss_by_heat": {"equation": "C₂H₃O₂* → C₂H₃O* + O*", "doubts": ["An acid's layer on a metal may also decompose by C–H scission, which wasn't searched, and so may go far sooner than this.", "Some of these results are doubtful; see the notes after them."], "reaction_energy_eV": {"r²SCAN+rVV10": 2.0, "rev-vdW-DF2": 1.94, "optB88-vdW": 1.96, "spread": "0.06 eV (3%)"}, "vibrations": "calculated and estimated", "log10_rate_of_crossing_its_top_per_molecule_per_second": {"r²SCAN+rVV10": [-12.4, -7.5, -4.1], "rev-vdW-DF2": [-11.5, -6.8, -3.5], "optB88-vdW": [-12.0, -7.2, -3.9], "spread": [0.9, 0.7, 0.6]}, "notes_on_the_results": {"doubts": ["By r²SCAN+rVV10 at 250 °C its product mostly falls back, so its rate of crossing is an upper limit on its decomposing by this path.", "In C₂H₃O₂* → C₂H₃O* + O* nothing was followed to the gas. Its products lie where the path ended, which may be far above their lowest places. So the molecule may decompose nearly as fast as it crosses that top.", "The layer is crowded, in that its weakest molecule gains 1.5 eV less than a lone one in r²SCAN+rVV10. Any one molecule's loss can relieve that, so a fast loss may only thin the layer."]}}, "loss_by_H₂O": {"equation": "C₂H₃O₂* + H₂O → AcOH + OH*", "doubts": ["Some of these results are doubtful; see the notes after them."], "reaction_energy_with_the_by_product_in_the_gas_eV": {"r²SCAN+rVV10": 1.15, "optB88-vdW": 1.14}, "the_same_with_the_product_settled_to_a_lower_form_which_the_rates_do_not_use_eV": {"r²SCAN+rVV10": 0.74, "rev-vdW-DF2": 0.55, "optB88-vdW": 0.64, "spread": "0.19 eV (26%)"}, "vibrations": "calculated", "log10_rate_per_molecule_per_second": {"r²SCAN+rVV10": [-23.5, -18.8, -15.6], "rev-vdW-DF2": [-25.2, -20.2, -16.8], "optB88-vdW": [-25.2, -20.1, -16.7], "spread": [1.7, 1.4, 1.2]}, "notes_on_the_results": {"doubts": ["Its saddle is DFT's version of a proposed path's top, and wasn't joined to the reactants and the product, so a higher one may lie on the way.", "The layer is crowded, in that its weakest molecule gains 1.5 eV less than a lone one in r²SCAN+rVV10. Any one molecule's loss can relieve that, so a fast loss may only thin the layer."]}}}, "SiO₂": {"form": "a layer of C₂H₃O₂ from AcOH, held by O–Si bonds, in place of some of the face's OH (AcOH + OH* → C₂H₃O₂* + H₂O)", "molecules_in_the_cell": 5, "molecules_per_nm2": 3.4, "height_Å": 2.2, "bonds_to_the_face": {"O–Si": {"for_each_molecule": 1.0, "mean_Å": 1.65}}, "hydrogen_bonds": {"the face's O–H to its O": {"for_each_molecule": 0.2, "mean_Å": 1.73}}, "share_of_the_face_hidden_from_above": 0.6, "widest_opening_from_above_Å": 4.5, "widest_opening_with_one_missing_Å": 7.0, "face's_protons_left_in_the_cell": {"O–H": 1}, "energy_of_adding_the_first_eV": {"r²SCAN+rVV10": -0.14, "rev-vdW-DF2": -0.14, "optB88-vdW": -0.2, "HSE06-D3(BJ)": -0.17, "ωB97M-V": -0.16, "spread": "0.06 eV (43%)"}, "loss_by_heat": {"equation": "C₂H₃O₂* + H* → AcOH", "doubts": ["Some of these results are doubtful; see the notes after them."], "reaction_energy_with_the_by_product_in_the_gas_eV": {"r²SCAN+rVV10": 1.58, "rev-vdW-DF2": 1.35, "optB88-vdW": 1.54, "HSE06-D3(BJ)": 1.57, "ωB97M-V": 1.6, "spread": "0.25 eV (16%)"}, "vibrations": "calculated", "log10_rate_per_molecule_per_second": {"r²SCAN+rVV10": [0.2, 3.3, 5.2], "rev-vdW-DF2": [2.6, 4.8, 6.3], "optB88-vdW": [0.8, 3.9, 5.8], "HSE06-D3(BJ)": [0.0, 2.8], "ωB97M-V": [0.0, 3.3, 5.2]}, "notes_on_the_results": {"doubts": ["The step C₂H₃O₂* + H* → AcOH uses up a cell's 1 remaining acidic H, so by itself it can take at most 1 of its 5 molecules, and only thins the layer.", "The layer is crowded, in that its weakest molecule gains 0.3 eV less than a lone one in r²SCAN+rVV10. Any one molecule's loss can relieve that, so a fast loss may only thin the layer."]}}, "loss_by_H₂O": {"equation": "C₂H₃O₂* + H₂O → AcOH + OH*", "doubts": ["Some of these results are doubtful; see the notes after them."], "reaction_energy_with_the_by_product_in_the_gas_eV": {"r²SCAN+rVV10": 0.1, "rev-vdW-DF2": 0.1, "optB88-vdW": 0.23, "HSE06-D3(BJ)": 0.15, "ωB97M-V": 0.18, "spread": "0.13 eV (130%)"}, "vibrations": "calculated", "log10_rate_per_molecule_per_second": {"r²SCAN+rVV10": [2.2, 2.0, 1.9], "rev-vdW-DF2": [1.5, 1.4, 1.3], "optB88-vdW": [1.3, 1.3, 1.2], "HSE06-D3(BJ)": [0.7, 0.7, 0.8], "ωB97M-V": [-0.1, 0.1, 0.3], "spread": [2.3, 1.9, 1.6]}, "notes_on_the_results": {"doubts": ["One of its bonds parts where no saddle was located, so its saddle is that of another stage.", "The layer is crowded, in that its weakest molecule gains 0.3 eV less than a lone one in r²SCAN+rVV10. Any one molecule's loss can relieve that, so a fast loss may only thin the layer."]}}}}, "precursor_on_a_full_layer": {"W(110)": {"cell": "1.48 nm², with 161 atoms in the slab and its layer, 2×2 k-points and a cutoff of 540 eV", "whole_molecule": {"held_by": "no bond or hydrogen bond, going by distances", "shortest_distances_Å": {"its H to an inhibitor's O": 2.39}, "height_of_its_Zr_above_the_undisturbed_layer's_highest_heavy_atom_Å": 4.4, "bader_charge_of_the_bound_molecule_e": 0.01, "binding_energy_eV": {"r²SCAN+rVV10": -0.61, "rev-vdW-DF2": -0.51, "optB88-vdW": -0.78, "spread": "0.27 eV (44%)"}, "vibrations": "estimated", "desorption": {"log10_rate_constant_per_second": {"r²SCAN+rVV10": ["at once", "at once", "at once"], "rev-vdW-DF2": ["at once", "at once", "at once"], "optB88-vdW": [11.0, 12.5, "at once"]}}}, "fastest_reaction_by_r²SCAN+rVV10_at_250_C": {"equation": "Zr(NMe₂)₄ → C₈H₂₃N₄Zr* + H*, by C–H scission", "doubts": ["Some of these results are doubtful; see the notes after them."], "sort": "scission of one of its C–H bonds", "lengths_at_its_top_Å": {"C–H, parting": 1.62}, "reaction_energy_eV": {"r²SCAN+rVV10": 0.85, "rev-vdW-DF2": 1.22, "optB88-vdW": 0.83, "spread": "0.39 eV (46%)"}, "vibrations": "estimated", "log10_prefactor_per_second_at_250_C": 8.7, "notes_on_the_results": {"doubts": ["The search moved inhibitors by up to 2.5 Å across the face, and the energies include that. No barrier to those moves was calculated, so the layer may block more than this shows."]}}}, "SiO₂": {"note": "These take the layer as given, though r²SCAN+rVV10 doesn't show it to stay at 150 or 250 or 350 °C.", "cell": "1.45 nm², with 126 atoms in the slab and its layer, 1×1 k-points and a cutoff of 540 eV", "whole_molecule": {"held_by": "bonding of its Zr to an inhibitor's O", "shortest_distances_Å": {"its Zr to an inhibitor's O": 2.38}, "height_of_its_Zr_above_the_undisturbed_layer's_highest_heavy_atom_Å": 0.3, "bader_charge_of_the_bound_molecule_e": 0.05, "binding_energy_eV": {"r²SCAN+rVV10": -1.09, "rev-vdW-DF2": -0.87, "optB88-vdW": -1.29, "HSE06-D3(BJ)": -1.0, "ωB97M-V": -1.18, "spread": "0.42 eV (39%)"}, "vibrations": "estimated", "desorption": {"log10_prefactor_per_second_at_250_C": 21.5, "log10_rate_constant_per_second": {"r²SCAN+rVV10": [9.7, 11.9, "at once"], "rev-vdW-DF2": [12.3, "at once", "at once"], "optB88-vdW": [7.2, 10.0, 11.8], "HSE06-D3(BJ)": [10.7, 12.8, "at once"], "ωB97M-V": [8.6, 11.0, 12.7], "spread": [5.1, null, null]}}}}}, "precursor_on_a_layer_with_one_molecule_missing": {"W(110)": {"cell": "1.48 nm², with 154 atoms in the slab and its layer, 2×2 k-points and a cutoff of 540 eV", "whole_molecule": {"held_by": "no bond or hydrogen bond, going by distances", "shortest_distances_Å": {"its H to an inhibitor's H": 2.22}, "height_of_its_Zr_above_the_undisturbed_layer's_highest_heavy_atom_Å": 4.0, "bader_charge_of_the_bound_molecule_e": 0.01, "binding_energy_eV": {"r²SCAN+rVV10": -0.56, "rev-vdW-DF2": -0.46, "optB88-vdW": -0.73, "spread": "0.27 eV (48%)"}, "vibrations": "estimated", "desorption": {"log10_rate_constant_per_second": {"r²SCAN+rVV10": ["at once", "at once", "at once"], "rev-vdW-DF2": ["at once", "at once", "at once"], "optB88-vdW": [11.6, "at once", "at once"]}}}, "fastest_reaction_by_r²SCAN+rVV10_at_250_C": {"equation": "Zr(NMe₂)₄ → C₈H₂₃N₄Zr* + H*, by C–H scission", "doubts": ["Some of these results are doubtful; see the notes after them."], "sort": "scission of one of its C–H bonds", "lengths_at_its_top_Å": {"C–H, parting": 2.03}, "reaction_energy_eV": {"r²SCAN+rVV10": 0.47, "rev-vdW-DF2": 0.69, "optB88-vdW": 0.47, "spread": "0.22 eV (47%)"}, "vibrations": "estimated", "log10_prefactor_per_second_at_250_C": 10.0, "notes_on_the_results": {"doubts": ["By r²SCAN+rVV10 at 250 °C its H could return within a second, so its rate holds only if that H is carried off.", "Its saddle wasn't followed down to the reactants and the products.", "Its product has a ZrC₈H₂₃N₄ with no bond to the face or the layer. Whether that would stay wasn't calculated."]}}}, "SiO₂": {"note": "These take the layer as given, though r²SCAN+rVV10 doesn't show it to stay at 150 or 250 or 350 °C.", "cell": "1.45 nm², with 121 atoms in the slab and its layer, 1×1 k-points and a cutoff of 540 eV", "whole_molecule": {"held_by": "bonding of its Zr to an inhibitor's O", "shortest_distances_Å": {"its Zr to an inhibitor's O": 2.38}, "height_of_its_Zr_above_the_undisturbed_layer's_highest_heavy_atom_Å": 0.3, "bader_charge_of_the_bound_molecule_e": 0.06, "binding_energy_eV": {"r²SCAN+rVV10": -1.01, "rev-vdW-DF2": -0.8, "optB88-vdW": -1.2, "HSE06-D3(BJ)": -0.91, "ωB97M-V": -1.08, "spread": "0.40 eV (40%)"}, "vibrations": "estimated", "desorption": {"log10_prefactor_per_second_at_250_C": 21.3, "log10_rate_constant_per_second": {"r²SCAN+rVV10": [10.5, 12.5, "at once"], "rev-vdW-DF2": [12.9, "at once", "at once"], "optB88-vdW": [8.2, 10.7, 12.4], "HSE06-D3(BJ)": [11.6, "at once", "at once"], "ωB97M-V": [9.6, 11.9, "at once"], "spread": [4.7, null, null]}}}, "other_reactions": [{"equation": "[C₂H₃O₂]* + Zr(NMe₂)₄ → NMe₂* + [C₂H₃O₂]Zr(NMe₂)₃, where the inhibitor's group is in square brackets", "doubts": ["Some of these results are doubtful; see the notes after them."], "r²SCAN+rVV10": {"reaction_energy_with_the_by_product_in_the_gas_eV": -0.92}, "notes_on_the_results": {"doubts": ["Its saddle wasn't followed down to the reactants and the products.", "Its saddle is so flat that the precursor's and the reacting atoms' vibrations show no unstable mode, so it may be only a shoulder.", "The surface without what leaves was built afresh from the undisturbed layer, which gave a lower form than the search's own. No path to that form was searched."]}}]}}, "comparison": {"about": "These are calculated steps on ideal slabs, and no forecast of whether or where a film grows, even where the methods agree. A rule that we built on such steps called 22 of 50 published cases of selective deposition rightly (44%), where always saying “no selectivity” gets 25. What follows comes from the same states as the rates above. The precursor's uptake is how often an empty site gains it for at least a second. Where the bound molecule stays that long, every collision is assumed to count, less any that a calculated saddle before that state turns back. Otherwise it's the collisions times the chance of its likeliest reaction that leaves its central atom there. It has a range where a product can fall back or carry that atom off, or where the whole molecule, if it ignored its neighbours, would fill most sites but leaves within a second, as the further step that uses that state up takes a second or no time. Where r²SCAN+rVV10 has a by-product leave within that second, its calculated exit is the further step, and gives no range. By our own criterion the inhibitor stays where a lone molecule takes the layer's form within 100 s at 100 Pa, and then can't return to the gas within a second. A form that loses an H to a metal, or an acidic one to a bare metallic nitride's N or a metal's adsorbed O (whose hop to the metal is assumed), stays instead unless it's over 0.2 eV uphill in free energy, with that H adsorbed or gone as H₂ at 0.1 Pa, and always where we lack the H's energy. The layer is then taken to be complete, unless heat removes one of its molecules, or takes one over the top of a scission on a metal (other than a β hydrogen's), within a second, which may only thin it, and the precursor then has no rate. Nor has it where a form that wouldn't last crosses such a top, or loses one of two fragments other than H, sooner than it returns to the gas. Otherwise, where no form stays the surface is taken to be clean, though a few molecules may still break there, and where only another form does, whose layer wasn't calculated, the precursor has no rate. A layer is full by our own cut-off on what a further molecule gains, and a missing molecule's site is as it was before the inhibitor came. Further bonds, cross-links and reactions of a molecule's leftover ligands are left out, and only a few sorts of loss were searched. A form that has given off a by-product is assumed not to return, though on a hydroxylated oxide it might, by taking a neighbouring OH's proton.", "the_inhibitor's_fate": {"W(110)": {"note": "These leave out a possible way of decomposing, which wasn't searched.", "r²SCAN+rVV10": ["stays", "stays", "stays"], "rev-vdW-DF2": ["stays", "stays", "stays but may not fill its layer"], "optB88-vdW": ["stays", "stays", "stays"]}, "SiO₂": {"r²SCAN+rVV10": ["is thinned by heat", "is thinned by heat", "is thinned by heat"], "rev-vdW-DF2": ["is thinned by heat", "is thinned by heat", "is thinned by heat"], "optB88-vdW": ["is thinned by heat", "is thinned by heat", "is thinned by heat"], "HSE06-D3(BJ)": ["stays", "is thinned by heat", "is thinned by heat"], "ωB97M-V": ["is thinned by heat", "is thinned by heat", "is thinned by heat"]}}, "log10_of_the_precursor's_uptake_on_W(110)_over_that_on_SiO₂": {"without the inhibitor": {"r²SCAN+rVV10": [0.0, 0.0, 0.0], "rev-vdW-DF2": [0.0, 0.0, 0.0], "optB88-vdW": [0.0, 0.0, 0.0], "spread": [0.0, 0.0, 0.0]}}, "at_250_C": {"the inhibitor": "By r²SCAN+rVV10, on W(110) the inhibitor stays, and on SiO₂ it is thinned by heat. On W(110) the layer may decompose far sooner than calculated, by a scission that wasn't searched. On SiO₂ heat removes a better-held molecule of the layer in about 10^-3 s (C₂H₃O₂* + H* → AcOH, +1.6 eV), but that uses up the acidic H, and so only thins it. What that leaves can differ from the calculated gap. On SiO₂ H₂O removes a better-held molecule of the layer in very roughly 10^-2 s (C₂H₃O₂* + H₂O → AcOH + OH*, +0.1 eV). What that leaves can differ from the calculated gap.", "without the inhibitor": "By r²SCAN+rVV10, on W(110) the precursor binds by 4.2 eV and stays, and is assumed to be taken up at every collision, which is an upper limit, as any barrier on its way in is left out. On SiO₂ the precursor is taken up by reacting (O–H* + Zr(NMe₂)₄ → O–Zr(NMe₂)₃* + HNMe₂, with further changes of bonds), at about 10^4 s⁻¹. On SiO₂ DFT didn't search for a barrier on the way to that path's start, so the rate may be too high. Its calculated uptake is within tenfold on the two by all 3 methods. It's over 1 s⁻¹ on both by all 3 methods."}}}